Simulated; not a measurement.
{"material": "amorphous Al₄₇Si₃₅Ti₁₁Ba₇ oxide", "nominal_atomic_percent": {"Al": 17.44, "Ba": 2.6, "O": 62.89, "Si": 12.99, "Ti": 4.08}, "how_its_cells_were_made": "The learned potential PET-MAD-S 1.6 cooled 6 melts of about 100 atoms (starting temperature 4000 to 4200 K) at 88 to 92 K/ps, with its pressure corrected to DFT's, to 45% of their starting temperature, and then to 300 K in a few ps. VASP, in r²SCAN+rVV10 without spin, then relaxed each glass's atoms and volume at 0 K. Springs kept the hot anions from pairing. So fast a quench leaves more disorder than a real glass has, and the composition may really crystallise or unmix.", "cell": "Number 4 of 6. One cell's values scatter about the glass's.", "atoms_in_the_cell": {"Al": 18, "Ba": 2, "O": 63, "Si": 13, "Ti": 4}, "structure": {"method": "A learned potential's quench, last relaxed in r²SCAN+rVV10 by our DFT code.", "cubic_cell_side_angstrom": 10.7, "positions_angstrom": {"Al": [[7.54, 8.81, 3.18], [8.83, 8.19, 8.24], [8.15, 1.06, 1.12], [5.71, 0.49, 2.88], [1.8, 9.79, 9.22], [7.29, 10.55, 9.15], [4.22, 0.12, 8.15], [4.19, 1.91, 5.36], [6.21, 2.38, 9.26], [10.22, 0.99, 8.73], [1.19, 5.02, 2.32], [9.09, 6.01, 2.65], [2.02, 0.82, 6.53], [0.33, 1.97, 0.7], [6.66, 3.16, 1.58], [5.9, 5.15, 8.48], [4.74, 8.84, 1.35], [6.24, 6.06, 2.85]], "Ba": [[1.85, 10.19, 3.36], [3.31, 7.47, 7.12]], "O": [[3.06, 7.78, 1.15], [9.19, 5.65, 0.96], [6.91, 2.73, 7.74], [9.9, 0.69, 1.13], [9.05, 4.51, 3.53], [8.17, 4.29, 6.21], [0.77, 1.65, 7.59], [5.37, 6.81, 8.76], [0.71, 8.79, 1.07], [3.65, 3.87, 5.07], [5.72, 0.69, 9.01], [7.36, 4.85, 9.39], [0.77, 10.54, 5.75], [7.06, 7.2, 0.02], [10.15, 4.52, 8.03], [0.4, 8.22, 4.89], [7.18, 8.82, 8.65], [9.75, 8.93, 7.04], [8.53, 6.5, 7.85], [1.66, 3.9, 6.65], [8.39, 2.7, 1.92], [5.11, 8.91, 10.35], [5.0, 3.74, 9.21], [6.99, 2.17, 0.1], [6.45, 4.81, 1.73], [6.89, 8.91, 4.82], [1.91, 6.04, 5.24], [2.3, 3.87, 9.4], [3.85, 8.69, 4.77], [5.02, 9.54, 7.18], [3.81, 1.5, 7.08], [3.93, 5.27, 0.23], [7.71, 6.99, 3.11], [0.11, 6.34, 3.19], [10.65, 2.41, 9.76], [4.06, 10.64, 1.62], [3.15, 0.18, 9.84], [5.62, 2.12, 2.44], [1.83, 1.22, 1.18], [6.03, 9.45, 2.4], [5.14, 5.16, 6.89], [0.16, 3.45, 1.75], [8.96, 8.91, 2.07], [9.44, 7.95, 9.89], [5.04, 7.05, 2.0], [1.9, 8.04, 9.54], [2.9, 5.42, 2.61], [2.58, 1.4, 4.92], [2.5, 10.08, 7.64], [5.89, 3.1, 5.4], [8.59, 0.63, 8.35], [5.15, 0.56, 4.58], [1.21, 6.07, 0.75], [10.04, 6.01, 5.78], [3.9, 2.46, 0.32], [7.68, 0.48, 2.99], [1.16, 4.01, 3.9], [9.26, 10.1, 4.64], [5.57, 5.64, 4.37], [7.98, 1.63, 5.48], [0.2, 10.32, 9.56], [7.88, 10.32, 0.1], [9.9, 1.87, 3.78]], "Si": [[3.69, 6.24, 1.52], [3.69, 3.85, 10.19], [2.05, 4.35, 5.16], [7.33, 2.89, 6.24], [10.34, 9.46, 5.68], [1.55, 7.59, 0.38], [0.44, 6.61, 4.78], [9.62, 3.2, 2.86], [3.29, 0.97, 0.58], [5.12, 4.58, 5.41], [6.13, 7.93, 9.62], [9.2, 5.3, 6.97], [8.69, 0.87, 4.24]], "Ti": [[5.28, 9.51, 5.36], [0.91, 3.42, 8.27], [8.41, 6.11, 10.17], [9.67, 9.4, 0.54]]}}, "density": {"method": "The volume that VASP's r²SCAN+rVV10 gave after the learned potential's quench.", "known_error": "It was 4% from the measured density (root mean square) in 45 oxide glasses and dense films.", "g_per_cm3": 3.15}, "thermal_conductivity": {"method": "Calculated by the harmonic theory of Allen and Feldman, in r²SCAN+rVV10 without spin, by our plane-wave PAW DFT code. That relaxed the cell's atoms again at its volume, to 0.003 eV/Å, and found its force constants by perturbation theory, at 500 eV and Γ. They were interpolated to 4×4×4 wavevectors, with the long-ranged forces of the Born charges. A mode's diffusivity sums its couplings to the others by the heat flux, and we gave that sum's delta function a Gaussian's standard deviation of 1.4 meV, which is four spacings of the lower half of the modes. The modes have Bose–Einstein statistics, and the structure is frozen at every temperature. Anharmonicity, the long free paths of sound waves, any electrons' heat and a film's interfaces are left out.", "known_error": "It usually reads low, and it failed its check on films. For about 55 bulk oxide glasses at room temperature, it gave a median 0.8 of the measured value, and 0.65 to 1.1 for eight in ten. About a quarter of those were measured as diffusivities, which we multiplied by our own heat capacities. For 19 oxide and nitride films the median was 0.8 too, but that range was 0.5 to 1.6, and it predicted the changes between one laboratory's films no better than assuming none. In–Zn and In–Ga–Zn oxides read 0.45 to 0.75, and no oxide of Hf or Zr could be checked. Other temperatures are nearly unchecked, and the cold values can be much lower still, as Si₃N₄'s was at 100 K.", "at_300_k_w_per_m_k": 1.09, "along_x_y_and_z_at_300_k_w_per_m_k": [1.09, 1.18, 1.0], "by_temperature_w_per_m_k": {"100 K": 0.49, "150 K": 0.718, "200 K": 0.882, "250 K": 1.0, "300 K": 1.09, "400 K": 1.21, "500 K": 1.28, "600 K": 1.32}}, "dielectric_response": {"method": "Perturbation theory in r²SCAN+rVV10 by our DFT code, on a shifted 2×2×2 mesh, with the ions' part from the harmonic modes at Γ. One soft mode can dominate that part in a cell.", "known_error": "These weren't themselves checked against measurements. In 356 oxide cells both constants were a median 2% above those of a method in VASP, whose static constant erred by about 25% against measured oxides. That one was 1.6 to 1.8 times too high for five of nine films with much La or Zr, and only 0.4 to 0.6 of the four highest measured constants, those of Nb₂O₅, SrTa₂O₆, LaLuO₃ and a bismuth borate.", "electronic_dielectric_constant": 2.86, "static_dielectric_constant": 8.21, "mean_born_charges_e": {"Al": 2.81, "Ba": 2.66, "O": -1.84, "Si": 3.39, "Ti": 3.9}}, "run_times": ["r²SCAN+rVV10 relaxation, perturbation theory with a field and Allen–Feldman sums in our DFT code (100 atoms): 437 s on 16 vCPUs (AMD EPYC)."]}